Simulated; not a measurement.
{"formula": "LaPdZn", "space_group": "Pnma", "property": "relaxed structure and formation energy", "method": {"name": "r²SCAN", "program": "dft", "known_error": "On alloys and other crystals with few anions or none in our tests, it missed measured formation enthalpies by 0.05 eV per atom and volumes by 1.5% on average."}, "notes": ["A learned potential took the relaxation's first steps, and DFT finished it. No distortion of lower symmetry was looked for, except any that an order of spins or orbitals brings, so the crystal may be unstable against one.", "The hull is built from a list of measured and predicted phases of these elements, in the same method. Most of those were relaxed by a learned potential and then loosely by DFT, which in a few left the potential's cell as it was.", "In our tests the cohesive energies of 22 transition metals missed by 0.4 eV per atom on average, and a compound carries its elements' errors in proportion.", "The states at the Fermi level are averaged over about 0.1 eV."], "caution": "Some of these results are doubtful; see the notes after them.", "values": {"formation_energy_eV_per_atom": -0.722, "energy_above_hull_meV_per_atom": 0, "cohesive_energy_eV_per_atom": 3.89, "band_gap_eV": 0.0, "states_at_fermi_level_per_eV_per_atom": 0.75, "unenhanced_sommerfeld_coefficient_mJ_per_K2_per_mol_of_atoms": 1.77, "density_g_per_cm3": 7.99, "volume_Å3_per_atom": 21.52, "magnetic_order": "none", "dimensions_of_bonding": 3, "is_polar": false, "nearest_neighbours_Å": {"Pd–Zn": 2.69, "La–Pd": 2.96}, "neighbours": {"La": "5 Pd (1 at 2.96, 2 at 3.09 and 2 at 3.23 Å), 6 Zn at 3.15 to 3.44 Å and 4 La (2 at 3.69 and 2 at 3.87 Å) [1 more Pd at 3.76 Å]", "Pd": "4 Zn (2 at 2.69, 1 at 2.73 and 1 at 2.75 Å) and 5 La (1 at 2.96, 2 at 3.09 and 2 at 3.23 Å)", "Zn": "4 Pd (2 at 2.69, 1 at 2.73 and 1 at 2.75 Å), 6 La at 3.15 to 3.44 Å and 2 Zn at 3.36 Å"}, "lowest_mixture_of_other_formulas": [{"formula": "La3Pd4Zn4", "space_group": "Immm", "share_of_atoms": 0.611, "formation_energy_eV_per_atom": -0.721, "structure_is_from": "the Materials Project"}, {"formula": "LaPd", "space_group": "Cmcm", "share_of_atoms": 0.222, "formation_energy_eV_per_atom": -0.844, "structure_is_from": "the Materials Project"}, {"formula": "LaZn2", "space_group": "Imma", "share_of_atoms": 0.167, "formation_energy_eV_per_atom": -0.4, "structure_is_from": "the Materials Project"}], "energy_above_that_mixture_meV_per_atom": -28}, "structure": {"cell": {"a": 7.164, "b": 4.491, "c": 8.025}, "sites": [["La", "4c", 0.0323, 0.25, 0.1946], ["Pd", "4c", 0.2755, 0.25, 0.8964], ["Zn", "4c", 0.1553, 0.25, 0.5715]], "relaxed_in": "r²SCAN", "before_relaxation": {"source": "a calculated one from the Materials Project", "space_group": "Pnma", "cell": {"a": 7.272, "b": 4.442, "c": 8.212}, "sites": [["La", "4c", 0.0323, 0.25, 0.1956], ["Pd", "4c", 0.2714, 0.25, 0.8932], ["Zn", "4c", 0.1538, 0.25, 0.5706]]}}, "notes_on_the_results": {"notes": ["The formation energy is relative to double hcp La, fcc Pd (ferromagnetic in r²SCAN, unlike the real metal; the moments lower it by about 10 meV per atom) and hcp Zn.", "Learned potentials relaxed some other structures of this formula and put them higher, and DFT didn't calculate them, so one may still be lower. The nearest is in space group P-62m, and is estimated to lie about 15 meV per atom higher.", "The relaxed crystal is itself among the listed phases, one from the Materials Project, and the Materials Project or the COD lists a sample in its space group.", "No lower state came from starting with parallel or opposed spins."]}, "run_times": {"relaxation_and_ground_state": ["r²SCAN single point, 12 runs (12 atoms): from 12 s (144 k-points, light settings) to 3.8 min (144 k-points, spin-polarised, light settings) on 4 vCPUs, summing to 19 min.", "r²SCAN single point, 4 runs (spin-polarised, light settings): from 20 s to 81 s (both of those: 12 atoms, 144 k-points) on 16 vCPUs, summing to 3.1 min.", "r²SCAN single point (12 atoms, 144 k-points, spin-polarised, light settings): 8 s on one H100 GPU.", "r²SCAN relaxation (12 atoms, 144 k-points, 8 steps): 2.0 min on 4 vCPUs (Intel Xeon 6975P-C).", "r²SCAN single point with band energies (12 atoms, 168 k-points, bands at 170 k-points): 5 s on one H100 GPU.", "Together these used 2.2 vCPU-hours and 13 s of an H100."]}}